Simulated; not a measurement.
{"material": "amorphous Al₀.₇Ca₀.₃O₁.₃₅ on SiGe₃", "family": "amorphous insulators on silicon, germanium and other cubic channels", "design": {"channel": "SiGe3", "host": "Al", "guest": "Ca", "share": 0.3, "nitrogen": 0}, "what": "one periodic stack of amorphous Al₀.₇Ca₀.₃O₁.₃₅ and SiGe₃(001), with two interfaces", "formula": "Al42Ca18Ge64O97Si24", "method": "A stack is periodic, with two abrupt interfaces on SiGe₃(001), and has no native oxide, interlayer, hydrogen or fixed charge. The insulator has just enough extra anions to take the electrons of the faces' cut bonds. The channel is an unstrained, ordered cell of eight atoms, and not a random alloy. The insulator was melted and quenched between the faces by the learned potential PET-MAD, with every mass set to 25 u, under restraints that keep the channel whole, its back bonds free of anions, the anions apart and the film unpolarised. Then r²SCAN relaxed it for up to about eight steps at one k-point, with the channel's inner planes held, and lined up the two sides by the potentials at their atoms. The insulator's edges are medians over 6 cells of the glass alone, which PET-MAD quenched and r²SCAN relaxed. They are from PBE0 with 1/ε∞ of exact exchange, in one snapshot of PET-MAD's zero-point and 300 K vibrations. The channel's edges are HSE06's at r²SCAN's lattice, with the valence edge raised as spin–orbit coupling raises r²SCAN's. The code is our DFT code, but for the channel's lattice and spin–orbit shift and the glass's ε∞, which are VASP's.", "check_against_measurements": {"summary": "This method failed its check, against internal photoemission from one group on 12 channels and photoemission from seven groups on silicon. Between channels, a change in the insulator's conduction edge over the channel's valence edge was 0.68 eV off (root mean square), where 0.5 was allowed and predicting no change gives 0.70. A change of insulator was 0.69 eV off for electrons, against 0.64, and 0.87 for holes, against 0.92. Without silica, both were about twice as far off as predicting no change. Against internal photoemission, the conduction edges of insulators other than silica lay 0.5 eV too low on silicon, on average, and 0.5 eV too high on germanium. Barriers for holes were 0.7 eV too high on average, and Al₂O₃'s and HfO₂'s on silicon 0.9 to 2.3 eV too high. Nine of the alloy channels weren't compared, SiGe among them. The channel's gap, which the barrier for electrons subtracts, is unchecked, as are the density, the permittivity and the bonds.", "properties": {}}, "caveats": ["The potential feels no long-range field, and it sets where the ions near the interface end up, and so the interface's dipole. Melting eight pairs again in r²SCAN moved their mean barriers by up to 0.7 eV, and the standard errors leave that out.", "A stack has a gap if r²SCAN gives it over 0.3 eV at its one k-point. The others are averaged in, and the mean is unsound if they are the majority.", "By our own rule, a cell is partly crystallised if its cations' strongest Bragg peak is over half a perfect crystal's. Glassy ones have 0.15 to 0.4 of it, and some lie between.", "The hybrid's gaps of these glasses can miss those of real films by about 2 eV either way. Silica's is 9.9 eV against a measured 8.9 (Afanas'ev and Stesmans, 2000)."], "this_stack": {"electron_barrier_ev": 3.742, "hole_barrier_ev": 2.311, "r2scan_gap_at_one_k_point_ev": 0.081}, "mean_of_all_stacks": {"electron_barrier_ev": 2.536, "hole_barrier_ev": 3.516, "percent_with_a_gap": 80.0}, "partly_crystallised": false, "strongest_bragg_peak_of_the_cations": 0.178, "mean_atom_of_the_channel_faces": {"bonds_to_insulator_anions": 1.938, "bonds_to_insulator_cations": 0.0, "bonds_along_the_face": 0.0, "share_with_under_four_bonds": 0.062}, "largest_force_left_ev_angstrom": 0.68, "quench_ps": 13.8, "structure_from_learned_potential": {"lattice_angstrom": [[11.229, 0.0, 0.0], [0.0, 11.229, 0.0], [0.0, 0.0, 32.654]], "sites_fractional": [["Ge", 0.0338, 0.0088, 0.4348], ["Ge", 0.2234, 0.2469, 0.4321], ["Ge", 0.0205, 0.5089, 0.4203], ["Ge", 0.2428, 0.7175, 0.4249], ["Ge", 0.5132, 0.0011, 0.4354], ["Ge", 0.7296, 0.2116, 0.4392], ["Ge", 0.5293, 0.5059, 0.4267], ["Ge", 0.7197, 0.7381, 0.4259], ["Ge", 0.3736, 0.1243, 0.3934], ["Ge", 0.3804, 0.6079, 0.3827], ["Ge", 0.8721, 0.1068, 0.393], ["Ge", 0.8695, 0.6261, 0.386], ["Si", 0.127, 0.3683, 0.3805], ["Si", 0.1375, 0.8763, 0.3877], ["Si", 0.6424, 0.3642, 0.3891], ["Si", 0.6158, 0.8778, 0.384], ["Si", 0.2553, 0.0022, 0.3459], ["Si", 0.2483, 0.494, 0.3415], ["Si", 0.7479, 0.9961, 0.3452], ["Si", 0.7506, 0.4953, 0.3446], ["Ge", 0.9909, 0.2411, 0.3455], ["Ge", 0.0017, 0.7558, 0.3456], ["Ge", 0.5002, 0.25, 0.3477], ["Ge", 0.4968, 0.7492, 0.343], ["Ge", 0.1264, 0.1236, 0.3009], ["Ge", 0.3736, 0.3764, 0.3009], ["Ge", 0.1264, 0.6236, 0.3009], ["Ge", 0.3736, 0.8764, 0.3009], ["Ge", 0.6264, 0.1236, 0.3009], ["Ge", 0.8736, 0.3764, 0.3009], ["Ge", 0.6264, 0.6236, 0.3009], ["Ge", 0.8736, 0.8764, 0.3009], ["Ge", 0.0014, 0.9986, 0.257], ["Ge", 0.2486, 0.2514, 0.257], ["Ge", 0.0014, 0.4986, 0.257], ["Ge", 0.2486, 0.7514, 0.257], ["Ge", 0.5014, 0.9986, 0.257], ["Ge", 0.7486, 0.2514, 0.257], ["Ge", 0.5014, 0.4986, 0.257], ["Ge", 0.7486, 0.7514, 0.257], ["Ge", 0.3736, 0.1236, 0.214], ["Ge", 0.3736, 0.6236, 0.214], ["Ge", 0.8736, 0.1236, 0.214], ["Ge", 0.8736, 0.6236, 0.214], ["Si", 0.1264, 0.3764, 0.214], ["Si", 0.1264, 0.8764, 0.214], ["Si", 0.6264, 0.3764, 0.214], ["Si", 0.6264, 0.8764, 0.214], ["Si", 0.2486, 0.9986, 0.1719], ["Si", 0.2486, 0.4986, 0.1719], ["Si", 0.7486, 0.9986, 0.1719], ["Si", 0.7486, 0.4986, 0.1719], ["Ge", 0.0014, 0.2514, 0.1719], ["Ge", 0.0014, 0.7514, 0.1719], ["Ge", 0.5014, 0.2514, 0.1719], ["Ge", 0.5014, 0.7514, 0.1719], ["Ge", 0.1264, 0.1236, 0.129], ["Ge", 0.3736, 0.3764, 0.129], ["Ge", 0.1264, 0.6236, 0.129], ["Ge", 0.3736, 0.8764, 0.129], ["Ge", 0.6264, 0.1236, 0.129], ["Ge", 0.8736, 0.3764, 0.129], ["Ge", 0.6264, 0.6236, 0.129], ["Ge", 0.8736, 0.8764, 0.129], ["Ge", 0.9992, 0.9991, 0.0833], ["Ge", 0.2489, 0.2557, 0.0847], ["Ge", 0.9961, 0.505, 0.0856], ["Ge", 0.2405, 0.7569, 0.084], ["Ge", 0.4983, 0.0066, 0.0844], ["Ge", 0.7454, 0.2544, 0.0821], ["Ge", 0.5042, 0.4988, 0.0849], ["Ge", 0.7462, 0.7533, 0.0859], ["Ge", 0.3766, 0.1365, 0.039], ["Ge", 0.3714, 0.625, 0.0461], ["Ge", 0.8606, 0.1131, 0.0397], ["Ge", 0.8755, 0.6361, 0.0429], ["Si", 0.1246, 0.3868, 0.0449], ["Si", 0.1283, 0.8882, 0.0368], ["Si", 0.6254, 0.3867, 0.0374], ["Si", 0.6247, 0.8793, 0.0448], ["Si", 0.2573, 0.011, 0.9933], ["Si", 0.2397, 0.5209, 0.0031], ["Si", 0.7454, 0.973, 0.995], ["Si", 0.7635, 0.5158, 0.9984], ["Ge", 0.0251, 0.2242, 0.0083], ["Ge", 0.9762, 0.7804, 0.9954], ["Ge", 0.4962, 0.2652, 0.9929], ["Ge", 0.4667, 0.7815, 0.0062], ["Al", 0.3964, 0.2496, 0.6442], ["O", 0.2213, 0.5625, 0.899], ["Al", 0.7374, 0.6283, 0.7017], ["Al", 0.5431, 0.7953, 0.8524], ["O", 0.2105, 0.7804, 0.8931], ["Al", 0.9584, 0.0586, 0.8504], ["Ca", 0.5015, 0.734, 0.5037], ["O", 0.5113, 0.359, 0.6359], ["O", 0.4694, 0.1242, 0.6665], ["Al", 0.3275, 0.8731, 0.5954], ["Ca", 0.4784, 0.1104, 0.7369], ["Al", 0.9034, 0.2714, 0.7542], ["Al", 0.4539, 0.06, 0.8335], ["O", 0.0093, 0.7366, 0.9438], ["Al", 0.7769, 0.5752, 0.8104], ["O", 0.4489, 0.8862, 0.7526], ["O", 0.7545, 0.2517, 0.5748], ["O", 0.9324, 0.1302, 0.7339], ["O", 0.0085, 0.3313, 0.7896], ["Ca", 0.6094, 0.766, 0.6094], ["O", 0.8808, 0.6592, 0.5194], ["O", 0.106, 0.1466, 0.4482], ["O", 0.3242, 0.9955, 0.56], ["O", 0.2838, 0.4256, 0.9696], ["Al", 0.503, 0.3993, 0.5219], ["Al", 0.7952, 0.8533, 0.8205], ["O", 0.1052, 0.3287, 0.5869], ["Ca", 0.7018, 0.0849, 0.5459], ["Al", 0.3459, 0.3855, 0.7186], ["O", 0.0491, 0.9416, 0.4829], ["O", 0.8492, 0.1732, 0.8357], ["O", 0.7459, 0.7279, 0.6564], ["O", 0.4222, 0.4041, 0.8617], ["Ca", 0.4737, 0.9732, 0.9311], ["O", 0.0737, 0.0148, 0.8151], ["O", 0.6203, 0.5484, 0.8154], ["O", 0.4749, 0.2501, 0.5332], ["O", 0.6577, 0.2975, 0.8416], ["O", 0.8455, 0.7076, 0.8299], ["Al", 0.759, 0.5745, 0.549], ["O", 0.6802, 0.9858, 0.7318], ["Al", 0.1252, 0.4855, 0.5869], ["O", 0.131, 0.6095, 0.4411], ["Ca", 0.2202, 0.9605, 0.8644], ["Ca", 0.271, 0.5155, 0.491], ["O", 0.8556, 0.463, 0.8371], ["Ca", 0.7216, 0.379, 0.6275], ["Al", 0.1952, 0.4252, 0.9235], ["O", 0.0416, 0.6057, 0.7542], ["Al", 0.8826, 0.6567, 0.6328], ["Al", 0.6022, 0.8656, 0.7568], ["Al", 0.1938, 0.582, 0.7639], ["O", 0.7822, 0.2453, 0.489], ["Al", 0.1485, 0.1766, 0.5958], ["O", 0.8544, 0.932, 0.5384], ["O", 0.7488, 0.2645, 0.7655], ["O", 0.8895, 0.5904, 0.6832], ["Ca", 0.0586, 0.4646, 0.843], ["Ca", 0.0956, 0.2394, 0.6902], ["O", 0.5786, 0.0886, 0.8029], ["O", 0.3092, 0.7202, 0.4738], ["O", 0.8015, 0.324, 0.9076], ["O", 0.7941, 0.5567, 0.7544], ["O", 0.6238, 0.1019, 0.4563], ["O", 0.0985, 0.839, 0.5527], ["Al", 0.8416, 0.0057, 0.7372], ["Al", 0.5094, 0.5311, 0.854], ["Al", 0.0109, 0.9628, 0.537], ["O", 0.4585, 0.309, 0.7441], ["Al", 0.9203, 0.3652, 0.9369], ["Ca", 0.6165, 0.4199, 0.7563], ["O", 0.2064, 0.8116, 0.6257], ["O", 0.1846, 0.9275, 0.7443], ["O", 0.5734, 0.5234, 0.9037], ["O", 0.8806, 0.9118, 0.6971], ["Al", 0.5083, 0.4976, 0.6608], ["O", 0.5411, 0.0665, 0.5851], ["O", 0.4655, 0.4349, 0.4689], ["O", 0.1408, 0.1201, 0.9915], ["O", 0.27, 0.699, 0.7393], ["Al", 0.1831, 0.0528, 0.7777], ["O", 0.7762, 0.5677, 0.6019], ["Al", 0.8068, 0.3252, 0.8546], ["O", 0.6617, 0.9426, 0.6454], ["O", 0.0386, 0.4431, 0.9157], ["Ca", 0.2542, 0.8915, 0.5074], ["O", 0.3726, 0.9069, 0.9924], ["O", 0.1828, 0.1853, 0.7506], ["Ca", 0.3298, 0.6977, 0.6719], ["Al", 0.1392, 0.1521, 0.9314], ["Al", 0.4132, 0.1322, 0.5634], ["O", 0.1801, 0.6349, 0.981], ["O", 0.8619, 0.4224, 0.9829], ["O", 0.0591, 0.0808, 0.8926], ["O", 0.2515, 0.8128, 0.8149], ["O", 0.7124, 0.6113, 0.9658], ["O", 0.6781, 0.7218, 0.5426], ["Al", 0.0814, 0.7518, 0.5976], ["O", 0.1145, 0.5108, 0.5323], ["O", 0.0999, 0.1093, 0.6404], ["Al", 0.1556, 0.6797, 0.9289], ["Al", 0.3813, 0.6038, 0.5832], ["O", 0.7581, 0.8257, 0.4676], ["Ca", 0.0419, 0.8095, 0.7815], ["O", 0.0247, 0.5993, 0.604], ["Al", 0.766, 0.3392, 0.5321], ["O", 0.61, 0.6336, 0.4481], ["Al", 0.9356, 0.5207, 0.7282], ["O", 0.6538, 0.4527, 0.5311], ["O", 0.9562, 0.7981, 0.6248], ["O", 0.2277, 0.3239, 0.4779], ["Al", 0.1611, 0.3098, 0.7809], ["Al", 0.7355, 0.8668, 0.6841], ["O", 0.38, 0.7537, 0.5628], ["Al", 0.6018, 0.6531, 0.9294], ["O", 0.9432, 0.3702, 0.7139], ["O", 0.4348, 0.6752, 0.8515], ["O", 0.0083, 0.2433, 0.9543], ["O", 0.6384, 0.8354, 0.81], ["O", 0.4351, 0.8815, 0.634], ["O", 0.8602, 0.9351, 0.8615], ["O", 0.4201, 0.522, 0.54], ["O", 0.6464, 0.7606, 0.8923], ["O", 0.2634, 0.0351, 0.9423], ["O", 0.314, 0.2, 0.5994], ["Al", 0.9738, 0.5363, 0.5125], ["Al", 0.8026, 0.7966, 0.5179], ["O", 0.4557, 0.9239, 0.4768], ["O", 0.2288, 0.2753, 0.9104], ["Al", 0.3253, 0.2836, 0.864], ["O", 0.3218, 0.0534, 0.8048], ["O", 0.6678, 0.7591, 0.7243], ["O", 0.8479, 0.8788, 0.9777], ["O", 0.2108, 0.3097, 0.8304], ["O", 0.4008, 0.5198, 0.6981], ["O", 0.2535, 0.553, 0.6062], ["O", 0.9702, 0.4508, 0.4667], ["O", 0.6475, 0.505, 0.6866], ["O", 0.4639, 0.9269, 0.8639], ["O", 0.4824, 0.6148, 0.6253], ["Al", 0.6995, 0.1836, 0.8083], ["Al", 0.5273, 0.0112, 0.6358], ["Ca", 0.8463, 0.7861, 0.9047], ["O", 0.8778, 0.4425, 0.5393], ["Ca", 0.0589, 0.2847, 0.5166], ["Ca", 0.0541, 0.9329, 0.6655], ["O", 0.2242, 0.4303, 0.7509], ["O", 0.868, 0.9156, 0.7799], ["O", 0.4236, 0.1622, 0.8736], ["O", 0.2871, 0.3034, 0.6777], ["Al", 0.3041, 0.8358, 0.7641], ["O", 0.1984, 0.5883, 0.8176], ["Al", 0.2708, 0.6894, 0.851], ["O", 0.0723, 0.1038, 0.552], ["O", 0.4996, 0.7454, 0.9554], ["O", 0.6524, 0.0251, 0.963], ["Ca", 0.576, 0.3186, 0.9015]]}, "structure_after_r2scan": {"lattice_angstrom": [[11.229, 0.0, 0.0], [0.0, 11.229, 0.0], [0.0, 0.0, 32.654]], "sites_fractional": [["Ge", 0.032, 0.0072, 0.4341], ["Ge", 0.219, 0.2477, 0.431], ["Ge", 0.0175, 0.5085, 0.4201], ["Ge", 0.2409, 0.7167, 0.4246], ["Ge", 0.5103, 0.0014, 0.4341], ["Ge", 0.728, 0.2139, 0.4392], ["Ge", 0.526, 0.5065, 0.4267], ["Ge", 0.7172, 0.7382, 0.4263], ["Ge", 0.3715, 0.1254, 0.3923], ["Ge", 0.3794, 0.6088, 0.3824], ["Ge", 0.8703, 0.108, 0.3931], ["Ge", 0.8678, 0.6269, 0.386], ["Si", 0.1241, 0.3693, 0.3796], ["Si", 0.1357, 0.8753, 0.3873], ["Si", 0.6411, 0.366, 0.3892], ["Si", 0.6157, 0.8774, 0.3835], ["Si", 0.2537, 0.0019, 0.3457], ["Si", 0.2479, 0.4942, 0.3416], ["Si", 0.7476, 0.9964, 0.3452], ["Si", 0.7502, 0.4956, 0.3447], ["Ge", 0.9899, 0.24, 0.3453], ["Ge", 0.001, 0.7548, 0.3455], ["Ge", 0.5006, 0.2509, 0.3475], ["Ge", 0.4968, 0.7491, 0.3428], ["Ge", 0.1264, 0.1236, 0.3009], ["Ge", 0.3736, 0.3764, 0.3009], ["Ge", 0.1264, 0.6236, 0.3009], ["Ge", 0.3736, 0.8764, 0.3009], ["Ge", 0.6264, 0.1236, 0.3009], ["Ge", 0.8736, 0.3764, 0.3009], ["Ge", 0.6264, 0.6236, 0.3009], ["Ge", 0.8736, 0.8764, 0.3009], ["Ge", 0.0014, 0.9986, 0.257], ["Ge", 0.2486, 0.2514, 0.257], ["Ge", 0.0014, 0.4986, 0.257], ["Ge", 0.2486, 0.7514, 0.257], ["Ge", 0.5014, 0.9986, 0.257], ["Ge", 0.7486, 0.2514, 0.257], ["Ge", 0.5014, 0.4986, 0.257], ["Ge", 0.7486, 0.7514, 0.257], ["Ge", 0.3736, 0.1236, 0.214], ["Ge", 0.3736, 0.6236, 0.214], ["Ge", 0.8736, 0.1236, 0.214], ["Ge", 0.8736, 0.6236, 0.214], ["Si", 0.1264, 0.3764, 0.214], ["Si", 0.1264, 0.8764, 0.214], ["Si", 0.6264, 0.3764, 0.214], ["Si", 0.6264, 0.8764, 0.214], ["Si", 0.2486, 0.9986, 0.1719], ["Si", 0.2486, 0.4986, 0.1719], ["Si", 0.7486, 0.9986, 0.1719], ["Si", 0.7486, 0.4986, 0.1719], ["Ge", 0.0014, 0.2514, 0.1719], ["Ge", 0.0014, 0.7514, 0.1719], ["Ge", 0.5014, 0.2514, 0.1719], ["Ge", 0.5014, 0.7514, 0.1719], ["Ge", 0.1264, 0.1236, 0.129], ["Ge", 0.3736, 0.3764, 0.129], ["Ge", 0.1264, 0.6236, 0.129], ["Ge", 0.3736, 0.8764, 0.129], ["Ge", 0.6264, 0.1236, 0.129], ["Ge", 0.8736, 0.3764, 0.129], ["Ge", 0.6264, 0.6236, 0.129], ["Ge", 0.8736, 0.8764, 0.129], ["Ge", 0.9985, 0.999, 0.0832], ["Ge", 0.2476, 0.2574, 0.0847], ["Ge", 0.9945, 0.5059, 0.0859], ["Ge", 0.2404, 0.7565, 0.0837], ["Ge", 0.4973, 0.0063, 0.0847], ["Ge", 0.7459, 0.254, 0.0829], ["Ge", 0.5022, 0.4999, 0.0853], ["Ge", 0.7461, 0.7534, 0.0862], ["Ge", 0.375, 0.1347, 0.0393], ["Ge", 0.3703, 0.6241, 0.0448], ["Ge", 0.8603, 0.1139, 0.0392], ["Ge", 0.8727, 0.6346, 0.042], ["Si", 0.122, 0.3878, 0.0442], ["Si", 0.1273, 0.8876, 0.0361], ["Si", 0.6253, 0.3854, 0.039], ["Si", 0.6229, 0.8774, 0.0448], ["Si", 0.2567, 0.0107, 0.9928], ["Si", 0.235, 0.5216, 0.0022], ["Si", 0.7446, 0.9718, 0.9959], ["Si", 0.7589, 0.5124, 0.9986], ["Ge", 0.0246, 0.2242, 0.008], ["Ge", 0.9743, 0.7799, 0.995], ["Ge", 0.5077, 0.2539, 0.9943], ["Ge", 0.4666, 0.7817, 0.0052], ["Al", 0.3893, 0.2457, 0.6455], ["O", 0.2142, 0.5612, 0.898], ["Al", 0.7304, 0.6309, 0.7006], ["Al", 0.5403, 0.7937, 0.8512], ["O", 0.2065, 0.7809, 0.8928], ["Al", 0.955, 0.0584, 0.8503], ["Ca", 0.4958, 0.7314, 0.5041], ["O", 0.5059, 0.3531, 0.637], ["O", 0.4575, 0.1181, 0.6682], ["Al", 0.3246, 0.8711, 0.5953], ["Ca", 0.4605, 0.113, 0.7388], ["Al", 0.8967, 0.2719, 0.7528], ["Al", 0.4525, 0.0595, 0.8334], ["O", 0.0052, 0.7368, 0.9431], ["Al", 0.7726, 0.5741, 0.81], ["O", 0.4452, 0.8862, 0.7507], ["O", 0.7534, 0.2518, 0.5786], ["O", 0.9283, 0.1303, 0.7331], ["O", 0.0036, 0.3343, 0.7867], ["Ca", 0.6025, 0.7589, 0.6087], ["O", 0.8729, 0.6533, 0.5179], ["O", 0.1036, 0.1453, 0.4455], ["O", 0.3221, 0.9931, 0.5596], ["O", 0.2753, 0.4265, 0.9683], ["Al", 0.4947, 0.3981, 0.5218], ["Al", 0.7929, 0.8508, 0.8187], ["O", 0.097, 0.3248, 0.5867], ["Ca", 0.7232, 0.0626, 0.5728], ["Al", 0.339, 0.3857, 0.7185], ["O", 0.0444, 0.942, 0.4825], ["O", 0.8456, 0.1727, 0.8352], ["O", 0.741, 0.7324, 0.6548], ["O", 0.4171, 0.4031, 0.8598], ["Ca", 0.4747, 0.9708, 0.9306], ["O", 0.0704, 0.0141, 0.8153], ["O", 0.6165, 0.5482, 0.8153], ["O", 0.4555, 0.2523, 0.5321], ["O", 0.653, 0.2965, 0.8406], ["O", 0.8436, 0.7056, 0.8289], ["Al", 0.752, 0.5678, 0.5484], ["O", 0.6783, 0.9836, 0.7283], ["Al", 0.1167, 0.4817, 0.5866], ["O", 0.13, 0.6079, 0.4395], ["Ca", 0.2186, 0.962, 0.8651], ["Ca", 0.2649, 0.5148, 0.4914], ["O", 0.8498, 0.4601, 0.8362], ["Ca", 0.7258, 0.3831, 0.6322], ["Al", 0.1882, 0.4234, 0.9223], ["O", 0.0372, 0.6067, 0.7501], ["Al", 0.8764, 0.6583, 0.6316], ["Al", 0.5985, 0.8671, 0.7554], ["Al", 0.1867, 0.5823, 0.7632], ["O", 0.7818, 0.2469, 0.4882], ["Al", 0.1423, 0.1739, 0.5966], ["O", 0.8534, 0.9242, 0.5401], ["O", 0.743, 0.2632, 0.7642], ["O", 0.88, 0.5883, 0.6812], ["Ca", 0.0512, 0.4647, 0.8428], ["Ca", 0.0879, 0.2354, 0.6908], ["O", 0.5759, 0.0867, 0.8019], ["O", 0.305, 0.7189, 0.4736], ["O", 0.7945, 0.3209, 0.9076], ["O", 0.7884, 0.5577, 0.7536], ["O", 0.6153, 0.1091, 0.4517], ["O", 0.0966, 0.8334, 0.5514], ["Al", 0.8403, 0.0038, 0.7358], ["Al", 0.5049, 0.5304, 0.8536], ["Al", 0.0086, 0.9578, 0.5372], ["O", 0.4533, 0.3109, 0.7431], ["Al", 0.9143, 0.3617, 0.9367], ["Ca", 0.6112, 0.4196, 0.7566], ["O", 0.204, 0.8084, 0.6251], ["O", 0.1817, 0.9267, 0.7445], ["O", 0.5672, 0.5217, 0.9034], ["O", 0.876, 0.9161, 0.6936], ["Al", 0.5008, 0.4934, 0.6603], ["O", 0.5325, 0.0724, 0.5869], ["O", 0.4603, 0.436, 0.4682], ["O", 0.14, 0.1208, 0.9907], ["O", 0.2677, 0.698, 0.7398], ["Al", 0.18, 0.0515, 0.7782], ["O", 0.7695, 0.5675, 0.6012], ["Al", 0.8011, 0.3233, 0.8548], ["O", 0.6638, 0.9507, 0.6401], ["O", 0.0317, 0.4394, 0.9147], ["Ca", 0.2511, 0.89, 0.5075], ["O", 0.3727, 0.9071, 0.9919], ["O", 0.1812, 0.1842, 0.7511], ["Ca", 0.3283, 0.6989, 0.6733], ["Al", 0.1359, 0.151, 0.9313], ["Al", 0.4064, 0.1335, 0.5635], ["O", 0.1774, 0.6379, 0.9807], ["O", 0.8575, 0.4197, 0.9826], ["O", 0.0552, 0.0788, 0.8928], ["O", 0.2528, 0.816, 0.815], ["O", 0.7057, 0.6069, 0.9661], ["O", 0.6719, 0.7178, 0.5417], ["Al", 0.0788, 0.7485, 0.5971], ["O", 0.1062, 0.5032, 0.5315], ["O", 0.0926, 0.1056, 0.6406], ["Al", 0.1517, 0.6794, 0.9282], ["Al", 0.3746, 0.6017, 0.5829], ["O", 0.7575, 0.8254, 0.4677], ["Ca", 0.0419, 0.8055, 0.7832], ["O", 0.0173, 0.5973, 0.6027], ["Al", 0.7571, 0.3301, 0.5336], ["O", 0.6056, 0.6355, 0.4474], ["Al", 0.928, 0.5202, 0.7267], ["O", 0.6464, 0.4457, 0.5308], ["O", 0.9534, 0.7981, 0.6233], ["O", 0.2216, 0.3241, 0.4766], ["Al", 0.1562, 0.3094, 0.7808], ["Al", 0.7297, 0.8726, 0.6822], ["O", 0.3759, 0.7521, 0.5624], ["Al", 0.599, 0.6512, 0.9287], ["O", 0.9309, 0.3695, 0.7113], ["O", 0.4301, 0.6743, 0.8506], ["O", 0.004, 0.241, 0.9541], ["O", 0.6356, 0.8339, 0.8084], ["O", 0.4346, 0.8775, 0.6333], ["O", 0.8567, 0.9341, 0.8595], ["O", 0.4161, 0.5251, 0.5387], ["O", 0.6438, 0.7575, 0.8911], ["O", 0.2623, 0.0337, 0.942], ["O", 0.3063, 0.1964, 0.6004], ["Al", 0.9653, 0.5301, 0.5124], ["Al", 0.7979, 0.7922, 0.5183], ["O", 0.4515, 0.9213, 0.4742], ["O", 0.2251, 0.2735, 0.91], ["Al", 0.3202, 0.2827, 0.8633], ["O", 0.3208, 0.0553, 0.8042], ["O", 0.66, 0.7603, 0.7221], ["O", 0.8466, 0.8782, 0.9782], ["O", 0.203, 0.3096, 0.8307], ["O", 0.3915, 0.5186, 0.6965], ["O", 0.2459, 0.5495, 0.6039], ["O", 0.9666, 0.4484, 0.4658], ["O", 0.6401, 0.5069, 0.6857], ["O", 0.4642, 0.9265, 0.8634], ["O", 0.4757, 0.6102, 0.6245], ["Al", 0.6956, 0.1832, 0.8074], ["Al", 0.5196, 0.0104, 0.6366], ["Ca", 0.8424, 0.7877, 0.9037], ["O", 0.8684, 0.4371, 0.5386], ["Ca", 0.0536, 0.2821, 0.5173], ["Ca", 0.054, 0.9279, 0.6661], ["O", 0.2204, 0.4306, 0.7517], ["O", 0.8659, 0.9091, 0.7772], ["O", 0.4203, 0.1622, 0.8731], ["O", 0.2793, 0.3014, 0.6781], ["Al", 0.3023, 0.8355, 0.764], ["O", 0.1822, 0.5973, 0.8168], ["Al", 0.2654, 0.6911, 0.8504], ["O", 0.0671, 0.0999, 0.5521], ["O", 0.498, 0.7468, 0.9542], ["O", 0.6527, 0.0239, 0.9635], ["Ca", 0.5688, 0.317, 0.9005]]}, "definitions": "The barrier for holes is the channel's valence edge less the insulator's, and that for electrons is the insulator's conduction edge less the channel's. By our own rule, the glass's valence edge passes over one filled level for every 20 anions, which in oxides usually puts it 0.2 to 0.7 eV under the highest, and with nitrogen can put it further. Its conduction edge passes over up to as many empty levels that are spread over fewer than ten atoms.", "run_times": ["r²SCAN and HSE06 on the channel's crystal in our DFT code (8 atoms): 227 s on 16 vCPUs (AMD EPYC).", "melt, quench and vibrations of the glass with PET-MAD, 6 runs (120 atoms): 1,281 to 2,503 s each on 4 vCPUs (AMD EPYC, Intel Xeon).", "r²SCAN relaxation of the glass in our DFT code, 6 runs (120 atoms): 113 to 518 s each on 16 vCPUs (AMD EPYC, Intel Xeon).", "levels of the glass in our DFT code, once with HSE06 and twice with dielectric-dependent PBE0, 6 runs (120 atoms): 210 to 281 s each on 16 vCPUs (AMD EPYC).", "melt and quench of the insulator on the channel with PET-MAD, 10 runs (245 atoms): 531 to 1,505 s each on 16 vCPUs (AMD EPYC, Intel Xeon).", "r²SCAN relaxation of the stack in our DFT code, 10 runs (245 atoms): 160 to 1,078 s each on 16 vCPUs (AMD EPYC, Intel Xeon)."]}